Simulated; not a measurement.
{"formula": "Cs4U3Si4O17", "space_group": "Cm", "property": "electric field gradients and quadrupole couplings", "method": {"name": "r²SCAN+U (U = 1 eV on uranium)", "program": "dft", "known_error": "In our tests on 74 crystals, none a known magnet or with a U, 83 quadrupole couplings lay typically 10% from the measured ones, but small ones can be far off, and in four salts with nearly degenerate d orbitals Fe's Mössbauer splittings were mostly 1.6 to 3 times too large."}, "notes": ["The gradients are for atoms at rest. Vzz is the tensor's principal value of largest size. A coupling is the size of eQVzz/h, for the isotope's tabulated quadrupole moment Q (Stone, IAEA, INDC(NDS)-0833, 2021). A site's number counts its element's sites in the structure's order.", "Spin–orbit coupling is left out, which can move the gradients at and beside U. In our tests it moved some heavy elements' by next to nothing, and Bi's in Bi₂Se₃ by over half.", "The gradients are those of the magnetic state, whose order, uneven filling of the orbitals or slight distortion can give a site a gradient or an asymmetry that the structure's symmetry forbids. Where it makes a site's atoms differ, the largest is given. An NQR line leaves out the hyperfine field of that order, which would split it.", "The remaining notes are on the crystal's structure and ground state.", "The ground state's moments on uranium are the spins alone, without the orbital moments that spin–orbit coupling brings. The real moments on uranium, and their order, may be quite different, or they may vanish.", "In our tests on UO₂, CeO₂ and CeF₃, the gap in r²SCAN+U was about 1 to 3 eV too narrow (against the measured gaps in Chen and Kaltsoyannis, J. Phys. Chem. C 126, 11426, 2022; Lukens et al., Chemical Science, 2023; and Itoh et al., Journal of Luminescence, 2009).", "With spin–orbit coupling a gap in r²SCAN+U is usually too narrow, so it needn't be nearer the real one than the gap without.", "r²SCAN+U can choose the wrong magnetic order, or give one to a crystal that really has none.", "With a U, an order of the f orbitals can distort a crystal far more than it really does."], "caution": "Some of these results are doubtful; see the notes after them.", "values": {"sites": {"Cs1": {"Vzz_1e21_V_per_m2": 10.9, "asymmetry": 0.33, "isotope": "133Cs", "quadrupole_coupling_size_MHz": 0.902, "highest_NQR_line_MHz": 0.191}, "Cs2": {"Vzz_1e21_V_per_m2": -6.41, "asymmetry": 0.14, "isotope": "133Cs", "quadrupole_coupling_size_MHz": 0.531, "highest_NQR_line_MHz": 0.114}, "Cs3": {"Vzz_1e21_V_per_m2": -5.61, "asymmetry": 0.0, "isotope": "133Cs", "quadrupole_coupling_size_MHz": 0.465, "highest_NQR_line_MHz": 0.1}, "Cs4": {"Vzz_1e21_V_per_m2": 10.5, "asymmetry": 0.38, "isotope": "133Cs", "quadrupole_coupling_size_MHz": 0.873, "highest_NQR_line_MHz": 0.184}, "U1": {"Vzz_1e21_V_per_m2": null}, "U2": {"Vzz_1e21_V_per_m2": null}, "U3": {"Vzz_1e21_V_per_m2": null}, "Si1": {"Vzz_1e21_V_per_m2": 2.0, "asymmetry": 0.21}, "Si2": {"Vzz_1e21_V_per_m2": 1.95, "asymmetry": 0.29}, "O1": {"Vzz_1e21_V_per_m2": 8.21, "asymmetry": 0.12, "Vzz_axis": "along b", "isotope": "17O", "quadrupole_coupling_size_MHz": 5.08, "highest_NQR_line_MHz": 1.52}, "O2": {"Vzz_1e21_V_per_m2": 8.15, "asymmetry": 0.12, "Vzz_axis": "along b", "isotope": "17O", "quadrupole_coupling_size_MHz": 5.04, "highest_NQR_line_MHz": 1.51}, "O3": {"Vzz_1e21_V_per_m2": 1.82, "asymmetry": 0.05, "Vzz_axis": "at 20° to its shortest bond (to U)", "isotope": "17O", "quadrupole_coupling_size_MHz": 1.13, "highest_NQR_line_MHz": 0.338}, "O4": {"Vzz_1e21_V_per_m2": 1.17, "asymmetry": 0.35, "Vzz_axis": "towards a neighbouring U", "isotope": "17O", "quadrupole_coupling_size_MHz": 0.726, "highest_NQR_line_MHz": 0.213}, "O5": {"Vzz_1e21_V_per_m2": 0.78, "asymmetry": 0.55, "Vzz_axis": "towards a neighbouring U", "isotope": "17O", "quadrupole_coupling_size_MHz": 0.484, "highest_NQR_line_MHz": 0.138}, "O6": {"Vzz_1e21_V_per_m2": 4.72, "asymmetry": 0.01, "Vzz_axis": "towards a neighbouring Si", "isotope": "17O", "quadrupole_coupling_size_MHz": 2.92, "highest_NQR_line_MHz": 0.877}, "O7": {"Vzz_1e21_V_per_m2": 4.61, "asymmetry": 0.13, "Vzz_axis": "towards a neighbouring Si", "isotope": "17O", "quadrupole_coupling_size_MHz": 2.85, "highest_NQR_line_MHz": 0.854}, "O8": {"Vzz_1e21_V_per_m2": 4.85, "asymmetry": 0.04, "Vzz_axis": "towards a neighbouring Si", "isotope": "17O", "quadrupole_coupling_size_MHz": 3.0, "highest_NQR_line_MHz": 0.9}, "O9": {"Vzz_1e21_V_per_m2": 4.76, "asymmetry": 0.1, "Vzz_axis": "towards a neighbouring Si", "isotope": "17O", "quadrupole_coupling_size_MHz": 2.94, "highest_NQR_line_MHz": 0.882}, "O10": {"Vzz_1e21_V_per_m2": 4.41, "asymmetry": 0.09, "Vzz_axis": "towards a neighbouring Si", "isotope": "17O", "quadrupole_coupling_size_MHz": 2.73, "highest_NQR_line_MHz": 0.818}, "O11": {"Vzz_1e21_V_per_m2": 4.74, "asymmetry": 0.28, "Vzz_axis": "towards a neighbouring Si", "isotope": "17O", "quadrupole_coupling_size_MHz": 2.94, "highest_NQR_line_MHz": 0.868}}}, "structure": {"cell": {"a": 11.616, "b": 7.567, "c": 11.966, "beta": 107.44}, "sites": [["Cs", "2a", 0, 0, 0], ["Cs", "2a", 0.0304, 0, 0.5941], ["Cs", "2a", 0.3283, 0, 0.4366], ["Cs", "2a", 0.3634, 0, 0.0348], ["U", "2a", 0.6297, 0, 0.8283], ["U", "2a", 0.6808, 0, 0.5176], ["U", "2a", 0.7306, 0, 0.204], ["Si", "4b", 0.019, 0.2068, 0.2846], ["Si", "4b", 0.3406, 0.2058, 0.7505], ["O", "2a", 0.0639, 0, 0.3053], ["O", "2a", 0.2934, 0, 0.7332], ["O", "2a", 0.587, 0, 0.6443], ["O", "2a", 0.6737, 0, 0.003], ["O", "2a", 0.7751, 0, 0.4028], ["O", "4b", 0.0564, 0.2982, 0.4136], ["O", "4b", 0.0893, 0.2963, 0.2003], ["O", "4b", 0.2721, 0.2998, 0.8352], ["O", "4b", 0.3034, 0.2957, 0.6217], ["O", "4b", 0.3742, 0.2915, 0.2213], ["O", "4b", 0.4858, 0.2043, 0.813]], "relaxed_in": "r²SCAN+U (U = 1 eV on uranium)", "starting_structure": "a measured one from the Crystallography Open Database"}, "ground_state": {"method": "r²SCAN+U", "program": "dft", "energy_above_hull_meV_per_atom": 0, "magnetic_order": "ferromagnetic", "kind_of_order_is_decided_in_this_method": false}, "notes_on_the_results": {"notes": ["In 10²¹ V/m², Vzz comes out as +20.2 (asymmetry 0.33) at U1, −13.4 (asymmetry 0.40) at U2 and +16.8 (asymmetry 0.96) at U3. That isn't given as a value, since the f shell may be partly filled, and this calculation can't be relied on for which of its orbitals are filled.", "By Löwdin's projections, O1's p orbital along the axis of Vzz holds 1.59 electrons, and the two across it 1.79 each on average; O2's p orbital along the axis of Vzz holds 1.59 electrons, and the two across it 1.79 each on average; O8's p orbital along the axis of Vzz holds 1.59 electrons, and the two across it 1.72 each on average. These counts move charge from anions to cations, so they compare only between sites with like neighbours, and to about 0.03 electron. In our tests an imbalance of under 0.2 electron followed the gradient poorly.", "Where the asymmetry is near 1, Vzz's sign and axis say little.", "The remaining notes are on the crystal's structure and ground state.", "The crystal's relaxation began in space group C2/m with 28 atoms in the primitive cell, and didn't keep that symmetry.", "The magnetic order is undecided, since an order that lay near or below parallel spins in rougher runs has no final run on this structure.", "The electrons with a U may settle in several states, and this is the lowest that a search found in this cell."]}, "run_times": {"this_property": ["r²SCAN+U single point with electric field gradients (28 atoms, 100 k-points, spin-polarised): 87 s on 16 vCPUs (AMD EPYC).", "r²SCAN+U single point (28 atoms, 100 k-points, spin-polarised): 2.8 min on 16 vCPUs (AMD EPYC).", "Together these used 67 vCPU-minutes."]}}